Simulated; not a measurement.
{"formula": "LiHfSnS4", "space_group": "Imma", "property": "plasma frequency and Fermi velocity", "method": {"name": "r²SCAN", "program": "The DFT code and BoltzTraP2 26.3.1", "known_error": "In our tests on 28 metals, its plasma frequencies missed the measured ones by 13% in the median and were mostly too high, most of all in the magnets Fe and FeSn, at 1.7 and 2.6 times the measured."}, "notes": ["BoltzTraP2 interpolated the bands from 125 irreducible k-points. The sums over the Fermi surface are at 300 K, without spin–orbit coupling. The plasma frequency is Drude's, unscreened. All electrons are taken to have one mean free path λ, which isn't calculated. Correlations that make electrons heavier are left out."], "values": {"plasma_frequency_eV": 2.51, "rms_fermi_velocity_1e5_m_per_s": 4.62, "resistivity_times_mean_free_path_1e-16_ohm_m2": 40.3, "lowest_plasma_frequency_eV": 1.79, "highest_plasma_frequency_eV": 3.22, "resistivity_times_mean_free_path_along_best_axis_1e-16_ohm_m2": 28.1, "resistivity_times_mean_free_path_along_worst_axis_1e-16_ohm_m2": 52.7}, "structure": {"cell": {"a": 7.448, "b": 7.597, "c": 11.005}, "sites": [["Li", "4e", 0, 0.25, 0.625], ["Hf", "4c", 0.25, 0.25, 0.25], ["Sn", "4a", 0, 0, 0], ["S", "8h", 0, 0.017, 0.2428], ["S", "8i", 0.25, 0.25, 0.4802]], "relaxed_in": "r²SCAN", "starting_structure": "a calculated one from the Alexandria database"}, "ground_state": {"method": "r²SCAN", "program": "dft", "energy_above_hull_meV_per_atom": 37, "magnetic_order": "none"}, "notes_on_the_results": {"notes": ["The plasma frequency is 3.22 eV along c, 2.31 along b and 1.79 along a, with a root mean square of 2.51. On their own k-mesh, these sums have 0.25 states per eV and atom at the Fermi level.", "The resistivity times λ is 28.1 × 10⁻¹⁶ Ω m² along c, 50.1 along b and 52.7 along a, with a harmonic mean of 40.3."]}, "run_times": {"this_property": ["r²SCAN single point with band energies, 3 runs (14 atoms, 144 k-points): from 14 s (bands at 48 k-points) to 28 s (bands at 320 k-points) on 16 vCPUs (Intel Xeon), summing to 58 s.", "BoltzTraP2, band interpolation and Boltzmann transport, 2 runs (14 atoms, 2 bands): 2 s (48 irreducible k-points) and 2 s (125 irreducible k-points) on 4 vCPUs (AMD EPYC).", "Together these used 16 vCPU-minutes."]}}